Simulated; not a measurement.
{"compound": "Ga2(C2H4S2)2(Me)2", "formula": "C6H14Ga2S4", "g_per_mol": 353.9, "ligands_with_charges_guessed_from_their_bond_lengths": {"C2H4S2": "[S-]CC[S-], bound by 2 S to 2 metal atoms", "Me": "[CH3-], bound by 1 C"}, "crystal": "The start is a measured structure (at 180 K, Kluge et al., 2012, doi:10.1039/c2dt30904a; COD 7019634). As it's used here, it's in P-1 and is made of molecules, with 1 C6H14Ga2S4 in a primitive cell.", "method": "Plane-wave PAW DFT in VASP 6.6.1, at 520 eV, without spin–orbit coupling. rev-vdW-DF2 relaxed the crystal, with its cell and in its starting symmetry unless a mode at Γ proved clearly unstable, and the free molecule. r²SCAN-D4, r²SCAN+rVV10 and, in all but the dearest crystals, PBE0-D4 are single points on those structures. The compound is taken to stay this crystal and to evaporate whole: melting, other crystal forms, the loss of a ligand and decomposition weren't calculated, so a value doesn't show that it can be sublimed. Each molecule is in a cube that keeps it over 9 Å from its images, with a dipole correction. The crystal's k-mesh is 3×3×3 for its energies, in a primitive cell of 6.5×6.7×7.1 Å. PBE0's exact exchange is cut off at 7 Å in both phases. No other size of molecule was tried in the vapour. Every method shares rev-vdW-DF2's harmonic vibrations. The crystal has no thermal expansion or disorder, which overstates the entropy of sublimation and the pressure. The gas is ideal, with one conformer and any mirror image. Above its melting point the real pressure is the liquid's, which is lower. The vibrations come from finite differences, of 0.007 Å in the gas and 0.015 Å in the crystal, in a cell of 234 atoms at one k-point, with Phonopy and no dipole–dipole correction. Imaginary modes count as real, and none as under 8 cm⁻¹. By our own approximation, each group that can turn has a weak further spring, so that its entropy tends to a free rotor's and doesn't grow without limit.", "known_errors": ["In a check against measurements, rev-vdW-DF2 met our marks for enthalpies and temperatures, but missed our mark for changes between like compounds. They're mostly halides, carbonyls, cyclopentadienyls and β-diketonates, with no amide or alkoxide. Some vibrations, single points and gases' shapes were redone after its first scores.", "On 69 measured crystals the enthalpy's mean error was 13% in rev-vdW-DF2, 13% in r²SCAN-D4, 19% in r²SCAN+rVV10 and 11% in PBE0-D4, with biases of +8%, +3%, +17% and +3%. Part of that is the measurements', as two of one compound differ by 13% on average, in the 39 that have several. In rev-vdW-DF2 the change between 92 like pairs was off by 14 kJ/mol (81% of its mean size), with the right sign in 40 of the 53 changes of 10 kJ/mol or more.", "On 29, the kelvins at which a measured pressure is reached were off by 8%, 12%, 8% and 12%, in that order of methods, and the pressures by a mean 1.0, 1.6, 1.0 and 1.7 powers of ten. For the 16 metal-organics, hypothetical packings included, log10 of the calculated pressure over the measured one averaged +1.2, +1.9, +0.1 and +2.4, and 9 M(acac)3's entropies of sublimation were 12 to 20% too high, which r²SCAN+rVV10's high enthalpies offset.", "Hypothetical packings were off by 24% in 25 enthalpies and 15% in 6 temperatures, in rev-vdW-DF2. The worst temperature, ZrBr4's, was off by -44%.", "A second DFT program, our DFT code, repeated 44 early crystals' static energies on the same structures. It differed by a mean 1.5% in r²SCAN+rVV10, but was always lower in rev-vdW-DF2: by 4 to 7% for compounds with carbon, and by up to 18% for halides.", "In small crystals, 680 eV (six tested) or finer grids (five) moved the static energies by 0.6% at most. Another 3 Å on the least vacuum and the mesh's least repeat (eleven) moved them by up to 0.3%, or 2% in SbI3. A larger cell for the vibrations moved six crystals' entropies by up to 1.6%, and their lowest optical modes by up to 7%, but in 39 whose first cell had forces of over 0.04 eV/Å it moved the entropy by up to 6%, and in 17 of those a low mode by 10 to 58%. ", "For a random 30 early molecules of over 35 atoms, a longer search of the gas's shapes, from another seed, gained at most 0.6 kJ/mol (0.3% of the static energy). "], "spin": {"net_unpaired_electrons": "0", "about": "No other spin of the crystal's own molecule was calculated. The monomer's spin was chosen separately."}, "sublimation": [{"change": "Ga2(C2H4S2)2(Me)2, crystal → Ga2(C2H4S2)2(Me)2, gas", "static_energy_kJ_per_mol": {"rev-vdW-DF2": 137.4, "r²SCAN-D4": 132.5, "r²SCAN+rVV10": 140.3, "PBE0-D4": 144.6, "range": "12.1 kJ/mol, 9% of their mean size"}, "enthalpy_at_298_K_kJ_per_mol": {"rev-vdW-DF2": 131.1, "r²SCAN-D4": 126.1, "r²SCAN+rVV10": 134.0, "PBE0-D4": 138.2, "range": "12.1 kJ/mol, 9% of their mean size"}, "entropy_at_298_K_and_1_bar_J_per_mol_K": 231, "zero_point_change_kJ_per_mol": -4.4}, {"change": "1/2 Ga2(C2H4S2)2(Me)2, crystal → GaC3H7S2 (the monomer), gas", "static_energy_kJ_per_mol": {"rev-vdW-DF2": 128.0, "r²SCAN-D4": 131.4, "r²SCAN+rVV10": 136.9, "PBE0-D4": 141.9, "range": "13.9 kJ/mol, 10% of their mean size"}, "enthalpy_at_298_K_kJ_per_mol": {"rev-vdW-DF2": 122.4, "r²SCAN-D4": 125.8, "r²SCAN+rVV10": 131.3, "PBE0-D4": 136.3, "range": "13.9 kJ/mol, 11% of their mean size"}, "entropy_at_298_K_and_1_bar_J_per_mol_K": 208, "zero_point_change_kJ_per_mol": -3.8}], "vapour_pressure_over_the_crystal": {"°C": [25, 125, 175, 225], "log10_Pa": {"r²SCAN-D4": [-5.0, 0.5, 2.3, 3.8], "r²SCAN+rVV10": [-6.3, -0.5, 1.4, 3.0], "PBE0-D4": [-7.1, -1.0, 0.9, 2.5]}, "K_at_which_it_is_133_Pa_(1_Torr)": {"rev-vdW-DF2": 454, "r²SCAN-D4": 442, "r²SCAN+rVV10": 469, "PBE0-D4": 485, "range": "43 K, 9% of their mean size"}, "share_of_the_molecules_there": {"Ga2(C2H4S2)2(Me)2": {"rev-vdW-DF2": 0.63, "r²SCAN-D4": 0.94, "r²SCAN+rVV10": 0.89, "PBE0-D4": 0.91}, "GaC3H7S2 (the monomer)": {"rev-vdW-DF2": 0.37, "r²SCAN-D4": 0.062, "r²SCAN+rVV10": 0.11, "PBE0-D4": 0.089}}}, "parts_of_the_first_static_energy_kJ_per_mol": {"parting_the_rigid_molecules_in_rev-vdW-DF2": 139.0, "their_relaxing_in_the_gas_in_rev-vdW-DF2": -1.6, "the_D4_term_of_r²SCAN-D4": 73.9, "the_D4_term_of_PBE0-D4": 135.9}, "in_rev-vdW-DF2": {"mean_bonds_Å": {"measured": {"Ga–S": 2.333, "Ga–C": 1.946}, "relaxed_crystal": {"Ga–S": 2.357, "Ga–C": 1.958}, "gas": {"Ga–S": 2.35, "Ga–C": 1.964}}, "crystal": {"density_g_per_cm3": 1.994, "short_contacts_between_molecules_Å": {"S···H": 2.85, "C···H": 2.96, "H···H": 2.4, "Ga···S": 4.23}, "lowest_optical_modes_at_Γ_cm-1": "49 64 72 78 97 104 125 132 134 149 159 161", "space_group": "P-1", "hall_symbol": "-P 1", "cell_Å_and_degrees": [6.545, 6.693, 7.076, 74.435, 81.437, 84.404], "fractional_sites": "Ga 0.6437 0.2828 0.5158; S 0.7613 0.2871 0.1990; S 0.7249 0.6329 0.4826; C 0.7281 0.5699 0.1016; C 0.8242 0.6899 0.2173; C 0.7080 0.0630 0.7482; H 0.5626 0.6172 0.0948; H 0.8070 0.6073 0.9482; H 0.7971 0.8586 0.1560; H 0.9923 0.6530 0.2105; H 0.7050 0.1277 0.8763; H 0.8622 0.9884 0.7168; H 0.5918 0.9457 0.7830"}, "gas": {"Ga2(C2H4S2)2(Me)2": {"search": "The learned potential OrbMol-v2 relaxed 16 shaken starts, with any groups turned, and no other isomer tried. DFT relaxed the shape that it has in the crystal's start, and the potential's lowest. They ended within 0.3 kJ/mol.", "ligand_atoms_at_bonding_distance": "Ga has 1 C and 3 S (×2)", "dipole_D": 0.0, "symmetry_within_0.3_Å": {"symmetry_number": 1}, "lowest_modes_cm-1": "21 41 55 77 80 106 109 115 120 121 133 146", "structure_Å": "Ga -0.657 -1.044 1.091; Ga 0.657 1.044 -1.091; S 1.077 -1.939 2.192; S -1.077 1.939 -2.192; S 0.125 1.214 1.258; S -0.125 -1.214 -1.258; C 2.246 -0.590 1.793; C -2.246 0.590 -1.793; C 1.705 0.799 2.107; C -1.705 -0.799 -2.107; C -2.538 -1.453 1.478; C 2.538 1.453 -1.478; H 2.552 -0.661 0.737; H 3.143 -0.767 2.408; H -2.552 0.661 -0.737; H -3.143 0.767 -2.408; H 2.432 1.575 1.816; H 1.500 0.897 3.183; H -2.432 -1.575 -1.816; H -1.500 -0.897 -3.183; H -3.213 -0.703 1.046; H -2.682 -1.472 2.567; H -2.798 -2.441 1.071; H 3.213 0.703 -1.046; H 2.682 1.472 -2.567; H 2.798 2.441 -1.071"}, "GaC3H7S2 (the monomer)": {"search": "The learned potential OrbMol-v2 relaxed 24 shaken starts, with its groups turned and its ligands swung about the metal. DFT relaxed the shape that it has in the crystal's start, and the potential's lowest. They ended within 0.3 kJ/mol.", "net_unpaired_electrons": 0, "ligand_atoms_at_bonding_distance": "Ga has 1 C and 2 S", "dipole_D": 0.12, "symmetry_within_0.3_Å": {"symmetry_number": 1, "is_chiral": true}, "structure_Å": "Ga -0.514 -0.416 -0.451; S 1.033 1.032 -1.069; S -0.265 -0.415 1.742; C -1.761 -1.431 -1.555; C 1.337 1.633 0.646; C 1.316 0.529 1.693; H -2.453 -2.004 -0.926; H -1.199 -2.124 -2.196; H -2.331 -0.747 -2.199; H 0.587 2.403 0.882; H 2.331 2.107 0.631; H 1.438 0.971 2.695; H 2.139 -0.181 1.522"}}}, "run_times": ["r²SCAN single point on a molecule, to choose its spin, in VASP, 2 runs (13 to 26 atoms): 38 to 56 s each on 16 vCPUs (AMD EPYC).", "rev-vdW-DF2 relaxation of a crystal and its cell in VASP (26 atoms): 106 s on 16 vCPUs (Intel Xeon).", "rev-vdW-DF2 force constants of a crystal by finite differences in VASP, 4 runs (234 atoms): 2,978 to 5,502 s each on 32 vCPUs (AMD EPYC, Intel Xeon).", "phonons and free energies from the force constants, in Phonopy (26 atoms): 2 s on 4 vCPUs (Intel Xeon).", "single points on a crystal, up to r²SCAN+rVV10, in VASP (26 atoms): 171 s on 16 vCPUs (Intel Xeon).", "single points on a crystal, up to PBE0, in VASP (26 atoms): 2,542 s on 16 vCPUs (AMD EPYC).", "rev-vdW-DF2 single point on a molecule in its crystal's shape, in VASP (26 atoms): 90 s on 16 vCPUs (AMD EPYC).", "a search of a molecule's shapes, with the learned potential OrbMol-v2, 2 runs (13 to 26 atoms): 23 to 29 s each on 8 vCPUs (AMD EPYC).", "rev-vdW-DF2 relaxation of a molecule in VASP, 4 runs (13 to 26 atoms): 257 to 486 s each on 16 vCPUs (AMD EPYC).", "rev-vdW-DF2 force constants of a molecule by finite differences in VASP, 3 runs (13 to 26 atoms): 1,386 to 2,276 s each on 16 vCPUs (AMD EPYC).", "single points on a molecule, up to r²SCAN+rVV10, in VASP, 2 runs (13 to 26 atoms): 187 to 227 s each on 16 vCPUs (AMD EPYC).", "single points on a molecule, up to PBE0, in VASP, 2 runs (13 to 26 atoms): 73 to 212 s each on 16 vCPUs (Intel Xeon)."]}